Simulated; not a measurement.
{"formula": "Hg2ZnTe3", "space_group": "Cc", "property": "Seebeck coefficient against doping and temperature", "of": {"carriers": "holes"}, "method": {"name": "Boltzmann equation at a constant relaxation time, on r²SCAN's bands with spin–orbit coupling and without rVV10", "program": "The DFT code and BoltzTraP2 26.3.1", "known_error": "In our tests on six undoped semimetals at 300 K, it had the wrong sign in four, and missed the measured coefficients by 9 to 177 μV/K. In later tests with the DFT code on ScAs and WSi₂, whose bands overlap by over 1 eV, it had the right signs, and missed their small coefficients by up to 7 μV/K. In our tests on 18 doped crystals with gaps under 1 eV in r²SCAN, it missed 76 measured coefficients by 24 μV/K in the median, and nine in ten by under 100."}, "notes": ["BoltzTraP2 interpolated the bands from 233 k-points that symmetry leaves distinct, and misses further points near the edges by about 3 meV.", "The undoped values hang on the gap, and the coefficient above all on the assumption that electrons and holes have the same relaxation time.", "Each mass is that of one parabolic band with as many holes and the same conductivity or Seebeck coefficient. Those are of the holes alone, and count the undoped crystal's own among them.", "The values without an axis are for grains of all orientations side by side. In so low a symmetry the axes are the conductivity's principal ones, which are found anew at each doping and temperature.", "While one sign of carrier conducts, the coefficient depends on how the relaxation time changes with energy, and not on its length. The second set of values has scattering in proportion to the density of states, which in doped crystals missed measurements by more, nearly always falling short, and sometimes had the wrong sign.", "The highest power factor is sought among the dopings of 10¹⁷ to 10²¹ per cm³ that give the coefficient the carriers' own sign, and leave the Fermi level within 0.5 eV of the gap.", "Doping only moves the Fermi level in the static crystal's bands, which is crude at 10²¹ per cm³. Phonon drag and polarons are left out, and whether the crystal can be so doped or so heated isn't calculated.", "The remaining notes are on the crystal's structure and ground state.", "With spin–orbit coupling a gap in r²SCAN+rVV10 is usually too narrow, so it needn't be nearer the real one than the gap without."], "caution": "Some of these results are doubtful; see the notes after them.", "values": {"net_doping_per_cm3": [1e+18, 1e+19, 1e+20, 1e+21], "seebeck_coefficient_microvolt_per_K": {"300 K": [14, 212, 89, 28], "600 K": [-45, 154, 156, 54], "900 K": [-55, 57, 196, 78]}, "seebeck_coefficient_with_scattering_by_density_of_states_microvolt_per_K": {"300 K": [-66, -183, 20, 6], "600 K": [-15, -75, -132, 11], "900 K": [-12, -36, -132, 10]}, "seebeck_coefficient_by_axis_microvolt_per_K": {"best conducting": {"300 K": [20, 208, 88, 29], "600 K": [-42, 155, 154, 58], "900 K": [-53, 59, 195, 83]}, "second": {"300 K": [10, 214, 90, 27], "600 K": [-48, 156, 157, 54], "900 K": [-59, 52, 198, 77]}, "third": {"300 K": [13, 215, 90, 27], "600 K": [-44, 152, 156, 51], "900 K": [-53, 61, 195, 72]}}, "conductivity_over_relaxation_time_1e18_per_ohm_m_s": {"300 K": [0.25, 0.61, 5.4, 43], "600 K": [0.82, 0.85, 5.2, 42], "900 K": [1.7, 1.5, 5.1, 40]}, "conductivity_over_relaxation_time_by_axis_1e18_per_ohm_m_s": {"best conducting": {"300 K": [0.27, 0.67, 5.6, 44], "600 K": [0.85, 0.9, 5.4, 43], "900 K": [1.7, 1.5, 5.3, 42]}, "second": {"300 K": [0.25, 0.59, 5.3, 43], "600 K": [0.81, 0.83, 5.1, 42], "900 K": [1.6, 1.4, 5.0, 40]}, "third": {"300 K": [0.25, 0.58, 5.2, 41], "600 K": [0.8, 0.83, 5.0, 40], "900 K": [1.6, 1.4, 4.9, 38]}}, "undoped_seebeck_coefficient_microvolt_per_K": {"300 K": -70, "600 K": -67, "900 K": -65}, "undoped_seebeck_coefficient_with_scattering_by_density_of_states_microvolt_per_K": {"300 K": -24, "600 K": -7, "900 K": -10}, "undoped_seebeck_coefficient_by_axis_microvolt_per_K": {"best conducting": {"300 K": -68, "600 K": -65, "900 K": -63}, "second": {"300 K": -71, "600 K": -70, "900 K": -69}, "third": {"300 K": -70, "600 K": -67, "900 K": -63}}, "undoped_conductivity_over_relaxation_time_1e18_per_ohm_m_s": {"300 K": 0.34, "600 K": 0.9, "900 K": 1.7}, "undoped_conductivity_over_relaxation_time_by_axis_1e18_per_ohm_m_s": {"best conducting": {"300 K": 0.35, "600 K": 0.94, "900 K": 1.8}, "second": {"300 K": 0.33, "600 K": 0.89, "900 K": 1.7}, "third": {"300 K": 0.33, "600 K": 0.88, "900 K": 1.7}}, "undoped_carriers_of_each_sign_per_cm3": {"300 K": 3.1e+17, "600 K": 1.6e+18, "900 K": 4.3e+18}, "fermi_level_below_the_valence_band_top_eV": {"300 K": [-0.06, 0.0, 0.11, 0.44], "600 K": [-0.14, -0.06, 0.09, 0.43], "900 K": [-0.21, -0.14, 0.05, 0.41]}, "conductivity_mass_in_electron_masses": {"300 K": [0.49, 0.49, 0.52, 0.66], "600 K": [0.52, 0.52, 0.55, 0.68], "900 K": [0.56, 0.56, 0.57, 0.7]}, "seebeck_mass_in_electron_masses": {"300 K": [0.65, 0.65, 0.68, 0.93], "600 K": [0.68, 0.69, 0.71, 0.91], "900 K": [0.73, 0.73, 0.75, 0.9]}, "highest_power_factor_over_relaxation_time_1e10_W_per_m_K2_s": {"300 K": 4.5, "600 K": 14, "900 K": 26}, "doping_at_that_power_factor_per_cm3": {"300 K": 5e+19, "600 K": 3e+20, "900 K": 5e+20}, "seebeck_coefficient_at_that_power_factor_microvolt_per_K": {"300 K": 122, "600 K": 100, "900 K": 111}, "gap_of_these_bands_eV": 0.01}, "structure": {"cell": {"a": 7.79, "b": 13.539, "c": 7.785, "beta": 109.25}, "sites": [["Hg", "4a", 0, 0.0847, 0], ["Hg", "4a", 0.0037, 0.2551, 0.4996], ["Zn", "4a", 0.0009, 0.42, 0.9984], ["Te", "4a", 0.1163, 0.4261, 0.3588], ["Te", "4a", 0.1212, 0.2603, 0.8824], ["Te", "4a", 0.1428, 0.0846, 0.3833]], "relaxed_in": "r²SCAN+rVV10", "starting_structure": "a calculated one from the Alexandria database"}, "ground_state": {"method": "r²SCAN+rVV10", "program": "dft", "energy_above_hull_meV_per_atom": 5, "magnetic_order": "none"}, "notes_on_the_results": {"notes": ["The undoped crystal's own electrons and holes change the coefficient by 10 μV/K or more up to 10¹⁹ per cm³ at 300 K, up to 10¹⁹ at 600 K and up to 10²⁰ at 900 K, and the second set's often at heavier doping and lower temperature too. Those values, of which some even have their sign reversed, hang on the gap, and on giving electrons and holes the same relaxation time. r²SCAN usually makes a gap too narrow. HSE06 gives these bands a gap of 0.38 eV.", "The bands have next to no gap or overlap, against a gap of 0.23 eV without spin–orbit coupling. A narrow gap or an overlap can change much with the method, and these results with it.", "Within 0.3 eV of their top, the valence bands have maxima at Γ (one valley, shared by 2 bands).", "The remaining notes are on the crystal's structure and ground state.", "In r²SCAN+rVV10, a gap as narrow as this crystal's is often half the real one, or less."]}, "run_times": {"this_property": ["r²SCAN single point, 2 runs (12 atoms): 32 s (3×3×3 k-mesh) and 72 s (108 k-points) on 4 vCPUs (Intel Xeon).", "r²SCAN single point with band energies, 3 runs (12 atoms, 4×4×4 k-mesh): from 23 s (bands at 5 k-points) to 75 s (bands at 94 k-points) on 4 vCPUs, summing to 2.3 min.", "r²SCAN+SOC single point with band energies, 4 runs (12 atoms, 60 k-points): from 38 s (bands at 5 k-points) to 2.0 min (bands at 107 k-points) on 16 vCPUs (AMD EPYC), summing to 5.5 min.", "BoltzTraP2, band interpolation and Boltzmann transport (12 atoms, 12 bands, 233 irreducible k-points): 15 s on 4 vCPUs (AMD EPYC).", "BoltzTraP2, band interpolation and search for valleys (12 atoms, 12 bands, 233 irreducible k-points): 10 s on 4 vCPUs (AMD EPYC).", "Together these used 1.8 vCPU-hours."]}}